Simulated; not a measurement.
{"formula": "YAuO3", "space_group": "P2_1/m", "property": "refractive index and optical absorption", "method": {"name": "r²SCAN by independent particles, moved to HSE06's gap, without excitons, local fields, phonons or spin–orbit coupling", "program": "dft", "known_error": "In our tests on 54 crystals with direct gaps over 1.2 eV, it missed the refractive index measured below the gap by 3% on average, while Abbe numbers were about a quarter too high, and absorption near the edge was often only half the measured."}, "notes": ["If p, d or f levels of Au form a band edge, spin–orbit coupling mixes them, which can brighten a weak or forbidden transition, though not one that parity forbids, and can shrink the spread between polarisations.", "If this gap lies between the filled and the empty d levels of Au, excitations within that shell can absorb light far below it.", "The onsets share the error of HSE06's gap. In our one test on a compound with trivalent Cu, Ag or Au, the mixed-valent AgO, HSE06's gap was a few tenths of an eV narrower than the measured one, though it often overstates other metals' gaps between d levels.", "Coordinates of k are in the reciprocal axes of the conventional cell.", "The remaining notes are on the crystal's structure and ground state.", "In our tests on compounds of Rh, Ir, Pd, Pt or Au with oxygen or a halogen, the gap in r²SCAN was typically 30 to 50% narrower than HSE06's, which may itself be too wide."], "caution": "Some of these results are doubtful; see the notes after them.", "structure": {"cell": {"a": 3.423, "b": 6.778, "c": 5.52, "beta": 91.15}, "sites": [["Y", "2e", 0.2651, 0.25, 0.506], ["Au", "2a", 0, 0, 0], ["O", "2e", 0.8178, 0.25, 0.1636], ["O", "4f", 0.2441, 0.556, 0.3236]], "relaxed_in": "r²SCAN", "starting_structure": "a calculated one from the Alexandria database"}, "values": {"refractive_index_at_long_wavelengths": 2.31, "electronic_permittivity": 5.34, "refractive_index_at_589_nm": 2.41, "refractive_index_at_589_nm_by_polarisation": {"at 16° from a": 2.16, "along b": 2.52, "at 17° from c": 2.54}, "birefringence_at_long_wavelengths": 0.337, "birefringence_at_589_nm": 0.38, "abbe_number": 16, "onset_of_direct_absorption_at_1_per_μm_eV": 3.06, "onset_above_band_gap_eV": 0.4, "onset_of_direct_absorption_at_10_per_μm_eV": 3.69, "direct_absorption_at_589_nm_per_μm": 0, "efficiency_of_an_ideal_solar_cell_0.5_μm_thick_by_direct_absorption_percent": 4.0}, "ground_state": {"method": "r²SCAN", "program": "dft", "energy_above_hull_meV_per_atom": 6, "magnetic_order": "none"}, "notes_on_the_results": {"notes": ["Every transition is moved up by 1.20 eV, which makes the least direct gap 2.75 eV, as in HSE06. The band gap in HSE06 is 2.67 eV, and without phonons nothing is absorbed between the two.", "The transition across r²SCAN's least direct gap, at a point near k = (0.12, 0, 0.43), is weak: its Kane energy 2|p|²/m is 0.01 eV, as a mean over polarisations. No transition at that point up to 3.0 eV higher has a mean Kane energy of 1 eV.", "Direct absorption that is under 1 per μm, but can still matter in a thick piece, begins at the least direct gap of 2.75 eV.", "Some polarisation reaches 1 per μm at 3.04 eV, and at 3.35 eV all of them do, a spread of 0.31 eV. The first polarisation lies at 36° from a and the last at 42° from a, 79° apart.", "Up to 10 eV, the mean ε₂, smoothed by 0.1 eV, has a peak of 6.8 at 5.6 eV.", "Sunlight (AM1.5G) offers 4.3 mA/cm² above the band gap of 2.67 eV, of which a film 500 nm thick on a mirror, with no reflection at its front, absorbs 1.9 by direct transitions. With only the radiative loss of a perfect absorber with that gap, a film's efficiency would be 4.0%.", "Spin–orbit coupling, which is left out, widens the least direct gap by 0.11 eV, and may move the onsets by as much.", "In hindsight, the test on AgO probably shows no error of HSE06's.", "The remaining notes are on the crystal's structure and ground state.", "The crystal lies 6 meV per atom above another structure of this formula, one built by analogy with a form of LaAuO₃, in space group Pbcm."]}, "run_times": {"this_property": ["HSE06 single point with band energies (10 atoms, 108 k-points, bands at 5 k-points): 34 s on 16 vCPUs (Intel Xeon).", "r²SCAN single point with independent-particle optics (10 atoms, 120 k-points, 30-point k-mesh for the optics, 87 bands, k·p interpolation between the k-points): 45 s on 4 vCPUs (AMD EPYC).", "r²SCAN single point with independent-particle optics (10 atoms, 120 k-points, 1 k-point for the optics, 25 empty bands): 13 s on 4 vCPUs (AMD EPYC).", "Together these used 13 vCPU-minutes."]}}